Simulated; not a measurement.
{"formula": "C12H16Cl2CuN4O8", "space_group": "P-1", "property": "refractive index and optical absorption", "method": {"name": "r²SCAN+rVV10 by independent particles, moved to HSE06's gap, without excitons, local fields, phonons or spin–orbit coupling", "program": "dft", "known_error": "We have no test on magnets, and in our tests on 54 other crystals with direct gaps over 1.2 eV, it missed the refractive index measured below the gap by 3% on average."}, "notes": ["In a magnet one shift for all transitions is crude, and those within an ion's own shell, which colour many such crystals, are missing. Local fields, which are strong in a molecule or a molecular ion, would lower the index most along its bonds, and can halve the birefringence, though they hardly changed a carbonate's.", "The onsets share the error of HSE06's gap. In our tests on nine magnetic oxides of copper, HSE06's gap was always wider than the measured one, by 1.4 eV on average.", "Coordinates of k are in the reciprocal axes of the conventional cell.", "The remaining notes are on the crystal's structure and ground state.", "Without a U, the gap in r²SCAN+rVV10 of a compound with moments on an open d shell can be several times too narrow.", "r²SCAN+rVV10 can choose the wrong magnetic order, or give one to a crystal that really has none."], "caution": "The crystal's structure or ground state is in some doubt; see the notes after the results.", "values": {"refractive_index_at_long_wavelengths": 1.69, "electronic_permittivity": 2.84, "refractive_index_at_589_nm": 1.71, "refractive_index_at_589_nm_by_polarisation": {"at 34° from b": 1.55, "at 58° from b": 1.78, "at 33° from a": 1.79}, "birefringence_at_long_wavelengths": 0.217, "birefringence_at_589_nm": 0.235, "abbe_number": 42, "onset_of_direct_absorption_at_1_per_μm_eV": 5.22, "onset_above_band_gap_eV": 1.17, "onset_of_direct_absorption_at_10_per_μm_eV": 6.13, "direct_absorption_at_589_nm_per_μm": 0, "efficiency_of_an_ideal_solar_cell_0.5_μm_thick_by_direct_absorption_percent": 0.0}, "structure": {"cell": {"a": 7.564, "b": 7.759, "c": 7.763, "alpha": 106.01, "beta": 109.85, "gamma": 94.92}, "sites": [["N", "2i", 0.04, 0.8938, 0.7547], ["N", "2i", 0.1866, 0.2399, 0.1039], ["H", "2i", 0.0656, 0.6601, 0.2608], ["H", "2i", 0.112, 0.3323, 0.0565], ["H", "2i", 0.2103, 0.445, 0.6625], ["H", "2i", 0.3027, 0.0568, 0.8289], ["H", "2i", 0.3007, 0.2426, 0.0627], ["H", "2i", 0.3287, 0.9171, 0.5129], ["H", "2i", 0.3145, 0.4472, 0.3808], ["H", "2i", 0.3765, 0.2314, 0.369], ["Cu", "1a", 0, 0, 0], ["C", "2i", 0.0588, 0.7262, 0.4001], ["C", "2i", 0.0953, 0.3329, 0.5579], ["C", "2i", 0.1001, 0.246, 0.3781], ["C", "2i", 0.1906, 0.9482, 0.7153], ["C", "2i", 0.2052, 0.8683, 0.5394], ["C", "2i", 0.2584, 0.2998, 0.3172], ["O", "2i", 0.1662, 0.5928, -0.0052], ["O", "2i", 0.3167, 0.9045, 0.1613], ["O", "2i", 0.4456, 0.7109, 0.9605], ["O", "2i", 0.4648, 0.6733, 0.2596], ["Cl", "2i", 0.3498, 0.72, 0.0948]], "relaxed_in": "r²SCAN+rVV10", "starting_structure": "a measured one from the Crystallography Open Database"}, "ground_state": {"method": "r²SCAN+rVV10", "program": "dft", "energy_above_hull_meV_per_atom": 565, "magnetic_order": "ferromagnetic", "kind_of_order_is_decided_in_this_method": false}, "notes_on_the_results": {"notes": ["Every transition is moved up by 1.78 eV, which makes the least direct gap 4.36 eV, as in HSE06. The band gap in HSE06 is 4.06 eV, and without a phonon or the flip of a spin nothing is absorbed between the two.", "The transition across r²SCAN+rVV10's least direct gap, at the zone-boundary point k = (0, 0.5, −0.5), is forbidden or nearly so: its Kane energy 2|p|²/m is under 0.01 eV. The first transition at that point whose mean Kane energy is 1 eV or more lies 1.91 eV higher.", "Direct absorption that is under 1 per μm, but can still matter in a thick piece, begins at the least direct gap of 4.36 eV.", "Some polarisation reaches 1 per μm at 4.71 eV, and at 6.11 eV all of them do, a spread of 1.40 eV. The first polarisation lies at 51° from b and the last at 47° from b, 70° apart. In between, the strongest absorption falls back to 0.84 per μm, at 5.73 eV.", "Up to 11 eV, the mean ε₂, smoothed by 0.1 eV, has peaks of 4.3 at 6.3 eV, 3.1 at 7.0 eV and 1.1 at 8.4 eV.", "The remaining notes are on the crystal's structure and ground state.", "Its volume ends 6% smaller than in the measured structure from which it began. The calculation leaves out thermal and zero-point expansion.", "The magnetic order is undecided, since the lowest states are too close to rank with confidence. The spins lie 7.6 Å or more apart and hardly couple, so they would be paramagnetic at all but the lowest temperatures."]}, "run_times": {"this_property": ["HSE06 single point with band energies (43 atoms, 3×3×3 k-mesh, bands at 7 k-points, spin-polarised): 87 s on 16 vCPUs (AMD EPYC).", "r²SCAN+rVV10 single point with independent-particle optics (43 atoms, 120 k-points, 60-point k-mesh for the optics, 184 bands, k·p interpolation between the k-points, spin-polarised): 1.8 min on 16 vCPUs (AMD EPYC).", "r²SCAN+rVV10 single point with independent-particle optics (43 atoms, 120 k-points, 1 k-point for the optics, 60 empty bands, spin-polarised): 3.0 min on 16 vCPUs (Intel Xeon).", "Together these used 98 vCPU-minutes."]}}